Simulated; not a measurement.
{"property": "binding energies and charge levels of a defect pair", "host": "wurtzite GaN", "formula": "GaN", "space_group": "P6_3mc", "defect": "In on a site of Ga next to Mg on a site of Ga", "symbol": "In_Ga–Mg_Ga", "method": "The defects' values and the gaps are calculated by DFT, and not measured. The main ones are the hybrid HSE06's, with r²SCAN's beside them where those were obtained. The program is the DFT code, a plane-wave PAW code, at 420 eV, with one mean-value k-point in each supercell. In every functional the cell is held at r²SCAN's lattice, and the host's sites and the distances between them are r²SCAN's. At each charge r²SCAN relaxed many starts in the small cell (sites, bonds made or broken, spins and random moves), and the best of those in the main cell. HSE06 then relaxed the best few at the charges that might be stable, with further starts where a carrier might settle on one atom. Charged cells have Kumagai and Oba's correction (Phys. Rev. B 89, 195205), by our own code, with the static permittivity. Band edges are the perfect crystal's in the same functional, a hybrid's from a coarse mesh plus r²SCAN's change to a fine one, and they aren't shifted to the measured gap. As a check of the size, r²SCAN's lowest structures were relaxed again in the large cell. There is no spin–orbit coupling, dispersion term or vibrational energy. Each run's spin is collinear and fixed. Open shells with no net spin were tried only on dangling bonds in a covalent crystal, or where some moments had turned over by themselves. Holes on separate anions were mostly tried only with parallel spins, so their net spin is undecided.", "known_error": "Against 60 measured levels of pairs, most of them in Si and none a deep one in an oxide, this method's HSE06 missed by 0.09 eV on average and by at most 0.42, so close levels or spins may be in the wrong order, and 14 of the 60 came out metastable or at or beyond a band's edge. Against 18 measured binding energies HSE06 missed by 0.21 eV on average and by at most 0.74, nearly always binding too strongly. Other functionals' values weren't checked against measurements. Levels in wide-gap oxides and nitrides are probably less sure, since they move with the share of exact exchange. The large cell moved about 95% of r²SCAN's levels and bindings by 0.09 eV or less, though it tends to move a layered host's further. Searching 61 defects again, with three times the random moves, found a lower state in HSE06 for 5 of them, by 0.2 to 0.5 eV, and at 7 of 183 stable charges.", "definitions": "The two parts are nearest neighbours of their kinds of site, and an interstitial lies beside its partner or on an atom beside it. A binding energy is the separate parts' energy less the pair's, so it's positive where they attract. At a fixed charge the parts share it in the cheapest way that their counted states allow, which may leave a hole (h⁺) or an electron (e⁻) to the crystal. At a given Fermi level each has its own stable charge, and electrons come and go at that level. A neutral defect is the lowest of its neutral state and its charged ones with their carriers given to the crystal, at the band's edge or self-trapped. Each charge has the lowest sites, shape and spin that were found for it, so a level may join states on unlike sites. Levels are thermodynamic. Stable charges, structures and unlabelled values are HSE06's. A level at or just beyond an edge is of a localised state, and may lie inside the real gap, above all where HSE06's is too narrow. Another functional's values are for the same charges, from its own valence band, and may lie outside its own gap. They're left out where no such state was obtained in it, or its lowest isn't counted. A state isn't counted if a carrier has over 30% of its weight spread on the far half of the atoms, so shallow, hydrogen-like levels are missing, and such a donor or acceptor shows as charged across the gap. Nor is one in which the host breaks down at an extreme charge, by joining its anions with more holes than the parts bring or by further atoms leaving their sites, though most that have a milder charge's shape do count, as do most pairs with v_O at +2. Such states weren't searched in full. A state's energy is its cell's less the perfect cell's, with its electrons exchanged at the valence band's top and no reservoir for its atoms. Its nearest atoms are in Å from its middle. An atom's moment is the spin in its share of the cell, which can be a neighbour's dangling bond's. A small v is a vacancy.", "notes_with_values_in_HSE06_unless_they_name_another_method": ["Some of these results are doubtful; see the notes after them."], "band_gap_eV": {"HSE06": 3.2, "r2SCAN": 2.35}, "binding_energies": {"at_fixed_charge": [{"reaction": "In_Ga(0) + Mg_Ga(0) → In_Ga–Mg_Ga(0)", "binding_eV": {"HSE06": -0.03}}, {"reaction": "In_Ga(0) + Mg_Ga(-1) → In_Ga–Mg_Ga(-1)", "binding_eV": {"HSE06": -0.02, "r2SCAN": -0.02, "r2SCAN_in_the_large_cell": -0.01}}], "by_fermi_level_in_HSE06": [{"fermi_level": "the valence band's top", "reaction": "In_Ga(0) + Mg_Ga(0) → In_Ga–Mg_Ga(0)", "binding_eV": {"HSE06": -0.03}}, {"fermi_level": "mid-gap", "reaction": "In_Ga(0) + Mg_Ga(-1) → In_Ga–Mg_Ga(-1)", "binding_eV": {"HSE06": -0.02}}, {"fermi_level": "the conduction band's bottom", "reaction": "In_Ga(0) + Mg_Ga(-1) → In_Ga–Mg_Ga(-1)", "binding_eV": {"HSE06": -0.02}}], "between_neutral_defects_in_HSE06": {"binding_eV": {"HSE06": -0.03}, "with_their_carriers_in_the_crystal": []}, "further_apart_in_r2SCAN": {"charge": -1, "about": "Some pairings beyond nearest neighbours, on the nearest pair's kinds of site, each relaxed once at its spin, with no search. A negative energy means that it's bound more strongly.", "pairings": [{"sites_apart_Å": 4.5, "energy_above_the_nearest_pair_eV": {"r2SCAN": -0.03}}]}}, "stable_charges_in_HSE06": [0, -1], "charge_transition_levels": [{"transition": "(0/-1)", "above_valence_band_eV": {"HSE06": 0.12}, "below_conduction_band_in_HSE06_eV": 3.08}], "parts_alone": {"In_Ga": {"stable_charges_in_HSE06": [0], "charge_transition_levels": []}, "Mg_Ga": {"stable_charges_in_HSE06": [0, -1], "charge_transition_levels": [{"transition": "(0/-1)", "above_valence_band_eV": {"HSE06": 0.13}, "below_conduction_band_in_HSE06_eV": 3.07}]}}, "states": [{"method": "HSE06", "charge": 0, "stable_for_fermi_levels_eV": [0.0, 0.12], "net_spin_μB": 1, "structure": "One In lies on a 4-fold site of Ga, with 4 N at 2.09 to 2.12 Å. One Mg lies on a 4-fold site of Ga, with 4 N at 2.00 to 2.17 Å. Those two atoms are 3.19 Å apart. Its largest moments, in μB, are 0.60 on N.", "energy_eV": {"HSE06": 44.73}, "of_which_Kumagai_Oba_correction_eV": 0, "nearest_atoms": ["In -0.80 0.42 1.31", "Mg 0.80 -0.42 -1.31", "N 2.47 0.48 -1.94", "N 0.92 -0.58 0.69", "N -0.90 0.48 -1.90", "N -2.54 -0.55 0.65", "N -0.81 2.42 0.64", "N -0.81 0.44 3.43", "N 0.78 -2.50 -1.95"]}, {"method": "HSE06", "charge": -1, "stable_for_fermi_levels_eV": [0.12, 3.2], "net_spin_μB": 0, "structure": "One In lies on a 4-fold site of Ga, with 4 N at 2.07 to 2.13 Å. One Mg lies on a 4-fold site of Ga, with 4 N at 2.03 to 2.05 Å. Those two atoms are 3.20 Å apart.", "energy_eV": {"HSE06": 44.851}, "of_which_Kumagai_Oba_correction_eV": 0.137, "nearest_atoms": ["In -0.80 0.46 1.31", "Mg 0.80 -0.46 -1.31", "N 0.92 -0.53 0.72", "N 2.46 0.52 -1.93", "N 0.78 -2.39 -1.93", "N -0.90 0.52 -1.90", "N -2.54 -0.52 0.64", "N -0.82 2.46 0.64", "N -0.82 0.47 3.43"]}], "search": {"charges_tried": [-3, -2, -1, 0, 1, 2, 3], "r2SCAN_relaxations_in_the_small_cell": 301, "r2SCAN_relaxations_in_the_main_cell": 11, "HSE06_relaxations": 11}, "host_crystal": {"lattice": "relaxed in r²SCAN", "primitive_cell_Å": ["3.1830 0.0000 0.0000", "-1.5915 2.7566 0.0000", "0.0000 0.0000 5.1833"], "atoms_Å": ["Ga 0.0000 1.8377 0.0001", "Ga 1.5915 0.9189 2.5917", "N 0.0000 1.8377 1.9530", "N 1.5915 0.9189 4.5447"], "static_permittivity_in_r2SCAN_xx_yy_zz": [9.6, 9.6, 10.6], "supercells": {"small": {"atoms": 72, "nearest_image_Å": 9.9}, "main": {"atoms": 156, "nearest_image_Å": 12.6, "matrix": [[3, -1, 1], [-2, -3, 2], [1, -2, -2]], "k_point": [0.23, 0.27, 0.25]}, "large": {"atoms": 312, "nearest_image_Å": 16.4}}}, "notes_on_the_results": {"notes_with_values_in_HSE06_unless_they_name_another_method": ["In_Ga–Mg_Ga(0) has a state whose carrier is too diffuse for this cell (31% of it is on the far half of the atoms), which isn't counted. As the cell gives it, it would be stable by up to 0.06 eV, so a level near that band may be missing."]}, "run_times": ["search of many r²SCAN relaxations, four at a time, in the small cell, 10 runs (72 atoms): 436 to 1,274 s each on 16 vCPUs (AMD EPYC).", "r²SCAN relaxation, in the main cell, 16 runs: 49 to 150 s each on 8 vCPUs (AMD EPYC, Intel Xeon).", "HSE06 band edges, in the primitive cell (4 atoms): 11 s on 32 vCPUs (AMD EPYC).", "r²SCAN band edges, in the primitive cell, 2 runs (4 atoms): 6 to 9 s each on 32 vCPUs (AMD EPYC).", "HSE06 relaxation, in the main cell, 12 runs: 6 to 35 s each on one H100.", "r²SCAN relaxation, in the large cell: 58 s on 32 vCPUs (AMD EPYC).", "r²SCAN relaxation, in the large cell, 3 runs: 6 to 9 s each on one H100."]}